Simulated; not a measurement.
{"formula": "CH3NH3AsO2·H2O", "space_group": "P2_1", "property": "Bader charges", "method": {"name": "r²SCAN+rVV10, with Bader's analysis of the density", "program": "our DFT code", "known_error": "In our tests on over 100 crystals, our DFT code's and VASP's mean charges of an element differed by 0.01 e in the median, and by about 0.3 e at most, in perchlorates, where our DFT code's match a calculation with all the electrons."}, "notes": ["Sites are numbered by element in the order of the structure's list, and are given only where an element's atoms differ by 0.05 e or more.", "A Bader charge is not an oxidation state: in a salt it's usually smaller, and in an alloy it also counts how the atoms share the space.", "Our own script averages the atoms' charges, and gives any maximum of the density on a bond between two like atoms of a non-metal or metalloid to those atoms.", "The remaining notes are on the crystal's structure and ground state.", "The gap in r²SCAN+rVV10 is typically 20 to 30% too narrow, by our tests."], "structure": {"cell": {"a": 5.411, "b": 4.652, "c": 10.226, "beta": 94.47}, "sites": [["C", "2a", 0.0411, 0, 0.1603], ["H", "2a", 0.1102, 1.0002, 0.3623], ["H", "2a", 0.1212, 0.4986, 0.9097], ["H", "2a", 0.149, 0.1939, 0.1462], ["H", "2a", 0.1491, 0.6806, 0.6899], ["H", "2a", 0.1453, 0.3096, 0.6904], ["H", "2a", 0.1549, 0.8116, 0.145], ["H", "2a", 0.4206, 0.0025, 0.85], ["H", "2a", 0.4989, 0.8283, 0.9804], ["As", "2a", 0.4371, 0.4883, 0.395], ["O", "2a", 0.3004, 0.9944, 0.6877], ["O", "2a", 0.4349, 0.1094, 0.4431], ["O", "2a", 0.4859, 0.5156, 0.0635], ["N", "2a", 0.0415, 0.4964, 0.7048]], "relaxed_in": "r²SCAN+rVV10", "starting_structure": "a measured one from the Crystallography Open Database"}, "values": {"mean_charges_e": {"C": 0.26, "H": 0.37, "As": 1.75, "O": -1.27, "N": -1.2}, "charges_of_unlike_sites_e": {"H1": 0.47, "H2": 0.07, "H3": 0.06, "H4": 0.52, "H5": 0.52, "H6": 0.08, "H7": 0.62, "H8": 0.64, "O1": -1.26, "O2": -1.25, "O3": -1.3}, "mean_basin_volumes_Å3": {"C": 10.4, "H": 3.8, "As": 18.6, "O": 17.4, "N": 13.8}}, "ground_state": {"method": "r²SCAN+rVV10", "program": "our DFT code", "energy_above_hull_meV_per_atom": 66, "magnetic_order": "none"}, "notes_on_the_results": {"notes": ["The basins leave out 2% of the cell, where the density is under 0.001 electrons per bohr³."]}, "run_times": {"this_property": ["Our DFT code, r²SCAN+rVV10 single point with Bader charges (28 atoms, 168 k-points): 17 s on 16 vCPUs (AMD EPYC)."]}}